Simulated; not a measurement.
{"formula": "Rb2LiGaBr6", "space_group": "Fm-3m", "property": "spin–orbit splittings at the band edges", "method": {"name": "r²SCAN with spin–orbit coupling", "program": "dft", "known_error": "In our tests on 11 semiconductors with no atom heavier than tellurium, r²SCAN's split-off energies were typically 5% under the measured ones (in Carrier and Wei, arXiv:cond-mat/0403409), while its gaps are usually too narrow, and its spin splittings have had only one test against measurement (Sakano et al., arXiv:1205.3005)."}, "notes": ["The bands, and so the gap, were made self-consistent with spin–orbit coupling, with no atom moved.", "The crystal has an inversion, which with time reversal keeps every level twofold, so no band's spins are split.", "The remaining notes are on the crystal's structure and ground state.", "The gap of a halide in r²SCAN+rVV10 is typically 25 to 35% too narrow, by our tests."], "structure": {"cell": {"a": 10.472}, "sites": [["Rb", "8c", 0.25, 0.25, 0.25], ["Li", "4a", 0, 0, 0], ["Ga", "4b", 0.5, 0.5, 0.5], ["Br", "24e", 0.2579, 0, 0]], "relaxed_in": "r²SCAN+rVV10", "starting_structure": "a calculated one from the Open Quantum Materials Database"}, "values": {"r²SCAN_gap_without_the_coupling_eV": 1.78, "r²SCAN_gap_with_the_coupling_eV": 1.68, "valence_top_at": "Γ", "conduction_bottom_at": "Γ", "valence_split_off_energy_eV": 0.31, "valence_spin_splitting_meV": 0, "valence_spin_splitting_coefficient_α_eV_Å": 0, "conduction_spin_splitting_meV": 0, "conduction_spin_splitting_coefficient_α_eV_Å": 0}, "ground_state": {"method": "r²SCAN+rVV10", "program": "dft", "energy_above_hull_meV_per_atom": 61, "magnetic_order": "none"}, "notes_on_the_results": {"notes": ["Without the coupling, the valence edge at Γ is a threefold level. With it, the edge there is fourfold, counting spins, and a twofold level lies 308 meV lower, which is the split-off energy.", "Without the coupling, the conduction edge isn't a threefold level that lies clear of the other bands, so it gets no split-off energy."]}, "run_times": {"this_property": ["r²SCAN single point, 2 runs (10 atoms): 6 s (3×3×3 k-mesh) and 6 s (5×5×5 k-mesh) on 4 vCPUs (Intel Xeon).", "r²SCAN single point with band energies, 2 runs (10 atoms, 3×3×3 k-mesh): 6 s (bands at 2 k-points) and 10 s (bands at 20 k-points) on 4 vCPUs (Intel Xeon).", "r²SCAN+SOC single point with band energies (10 atoms, 3×3×3 k-mesh, with a search for the band edges over many further k-points): 9 s on 16 vCPUs (Intel Xeon).", "Together these used 4.3 vCPU-minutes."]}}